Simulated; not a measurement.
{"formula": "Cs3Ag2CaCl9", "space_group": "P-3m1", "property": "relaxed structure and formation energy", "method": {"name": "r²SCAN+rVV10", "program": "dft"}, "notes": ["A learned potential took the relaxation's first steps, and DFT finished it. No distortion of lower symmetry was looked for, except any that an order of spins or orbitals brings, so the crystal may be unstable against one.", "The hull is built from a list of measured and predicted phases of these elements, in the same method. Most of those were relaxed by a learned potential and then loosely by DFT, which in a few left the potential's cell as it was.", "In our tests the cohesive energies of 22 transition metals missed by 0.4 eV per atom on average, and a compound carries its elements' errors in proportion.", "The states at the Fermi level are averaged over about 0.1 eV.", "A label such as Cs1 counts that element's sites, in the structure's order.", "The formation energy is relative to bcc Cs, fcc Ag, fcc Ca and Cl₂ molecules.", "Our list of phases has no other structure of this formula, so none was compared."], "caution": "Some of these results are doubtful; see the notes after them.", "values": {"formation_energy_eV_per_atom": -1.799, "energy_above_hull_meV_per_atom": 40, "cohesive_energy_eV_per_atom": 3.31, "band_gap_eV": 0.0, "states_at_fermi_level_per_eV_per_atom": 0.31, "unenhanced_sommerfeld_coefficient_mJ_per_K2_per_mol_of_atoms": 0.73, "density_g_per_cm3": 3.84, "volume_Å3_per_atom": 28.04, "magnetic_order": "none", "dimensions_of_bonding": 3, "is_polar": false, "nearest_neighbours_Å": {"Ag–Cl": 2.54, "Ca–Cl": 2.68, "Cs–Cl": 3.65}, "neighbours": {"Cs1": "12 Cl (6 at 3.65 and 6 at 3.67 Å) [CsCl₁₂ cuboctahedron]", "Cs2": "12 Cl (6 at 3.67, 3 at 3.69 and 3 at 3.70 Å) [CsCl₁₂ cuboctahedron]", "Ag": "6 Cl (3 at 2.54 and 3 at 2.58 Å) [AgCl₆ octahedron]", "Ca": "6 Cl at 2.68 Å [CaCl₆ octahedron]", "Cl1": "2 Ag at 2.54 Å (180° apart) and 4 Cs (2 at 3.67 and 2 at 3.69 Å)", "Cl2": "1 Ag at 2.58 Å, 1 Ca at 2.68 Å and 4 Cs (1 at 3.65, 2 at 3.67 and 1 at 3.70 Å)"}, "lowest_mixture_of_other_formulas": [{"formula": "CsAgCl3", "space_group": "I4/mmm", "share_of_atoms": 0.667, "formation_energy_eV_per_atom": -1.413, "structure_is_from": "the Materials Project"}, {"formula": "CsCaCl3", "space_group": "Pm-3m", "share_of_atoms": 0.333, "formation_energy_eV_per_atom": -2.691, "structure_is_from": "the Materials Project"}], "energy_above_that_mixture_meV_per_atom": 40}, "structure": {"cell": {"a": 7.335, "c": 9.027}, "sites": [["Cs", "1a", 0, 0, 0], ["Cs", "2d", "1/3", "2/3", 0.3348], ["Ag", "2d", "1/3", "2/3", 0.8441], ["Ca", "1b", 0, 0, 0.5], ["Cl", "3e", 0.5, 0, 0], ["Cl", "6i", 0.1701, 0.8299, 0.6748]], "relaxed_in": "r²SCAN+rVV10", "before_relaxation": {"source": "a calculated one from the Alexandria database", "space_group": "P-3m1", "cell": {"a": 7.491, "c": 9.212}, "sites": [["Cs", "1a", 0, 0, 0], ["Cs", "2d", "1/3", "2/3", 0.3348], ["Ag", "2d", "1/3", "2/3", 0.8428], ["Ca", "1b", 0, 0, 0.5], ["Cl", "3e", 0.5, 0, 0], ["Cl", "6i", 0.1695, 0.8305, 0.6742]]}}, "notes_on_the_results": {"notes": ["Through its 6 Cl, Ag shares corners with 3 Ag (Ag–Cl–Ag 180°) and 3 Ca. Through its 6 Cl, Ca shares corners with 6 Ag. That count leaves out Cs.", "No lower state came from starting with parallel or opposed spins.", "Its Fermi level lies about 0.2 eV below a gap of about 4.1 eV, with 2 holes between them for every 15 atoms.", "By the formula's charges, there are holes on its Ag or its anions, which r²SCAN+rVV10 may spread too far. So the real crystal may have moments or a gap, as most other salts with such holes do in our calculations."], "on_the_method": {"known_error": "On compounds with a large volume per atom in our tests, it missed measured formation enthalpies by 0.06 eV per atom and volumes by 1.7% on average. Its competing phases and elements may have used any of our builds. Put on one zero, their energies agreed within 0.13 meV per atom in nine of ten, but about one magnetic run in fifty ended in another state."}}, "run_times": {"relaxation_and_ground_state": ["The learned potential PET-MAD, first guess at the structure, which DFT may not use (15 atoms): 11 s on 4 vCPUs (Intel Xeon).", "r²SCAN+rVV10 single point, 2 runs (15 atoms): 18 s (4×4×4 k-mesh, light settings) and 22 s (18 k-points, spin-polarised) on 4 vCPUs (Intel Xeon).", "r²SCAN+rVV10 single point, 14 runs: from 8 s (15 atoms, 4×4×4 k-mesh, spin-polarised, light settings) to 47 s (30 atoms, 32 k-points, spin-polarised, light settings) on 16 vCPUs (Intel Xeon), summing to 5.2 min.", "r²SCAN+rVV10 relaxation (15 atoms, 100 k-points, 4 steps): 13 s on 16 vCPUs (Intel Xeon).", "r²SCAN+rVV10 single point with band energies (15 atoms, 135 k-points, bands at 74 k-points): 32 s on 16 vCPUs (Intel Xeon).", "Together these used 99 vCPU-minutes."]}}